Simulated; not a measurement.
{"formula": "BeBr2", "space_group": "Ibam", "property": "relaxed structure and ground state", "method": {"name": "PBEsol", "program": "VASP 6.6.1", "in_general": "The crystal is relaxed with density functional theory in VASP, a plane-wave PAW code, using PBEsol, a GGA functional, with spin. DFT starts from a learned potential's guess (PET-MAD or PET-OMat) where that lies near the starting structure, and from the starting structure too where the guess goes far. A few collinear magnetic orders are tried wherever a moment survives, and the relaxation keeps the starting symmetry unless such an order lowers it. All this is at 0 K, for perfectly ordered crystals, without zero-point energy, spin–orbit coupling, a Hubbard U or long-range dispersion forces. VASP gives the energies, forces and stresses, and our own optimiser moves the atoms and the cell, with the stress corrected for the finite cutoff."}, "values": {"volume_Å3_per_atom": 29.18, "density_g_per_cm3": 3.2, "formation_energy_eV_per_atom": -1.012, "band_gap_eV": 5.15, "least_direct_gap_eV": 5.42, "magnetic_order": "none"}, "structure": {"cell": {"a": 5.865, "b": 10.82, "c": 5.518}, "sites": [["Be", "4a", 0, 0, 0.25], ["Br", "8j", 0.2041, 0.1107, 0]], "relaxed_in": "PBEsol", "starting_structure": "a measured one from the Crystallography Open Database", "before_relaxation": {"space_group": "Ibam", "cell": {"a": 5.569, "b": 10.405, "c": 5.543}, "sites": [["Be", "4a", 0, 0, 0.25], ["Br", "8j", 0.2142, 0.115, 0]]}}, "measured": ["Measured at an unlisted temperature: a = 5.569 Å, b = 10.405 Å and c = 5.543 Å (Zhurnal Neorganicheskoi Khimii 45, 1619, 2000; COD 1526850). The relaxed volume is 9.0% larger. In the measured cell, the relaxed fractional coordinates put every atom within 0.08 Å of its measured place."], "notes_on_the_results": {"notes": ["Relaxed BeBr₂: space group Ibam, 6 atoms in the primitive cell, 29.18 Å³ per atom, 3.20 g/cm³", "Neighbours: Be has 4 Br at 2.18 Å [BeBr₄ tetrahedron, angles 102 to 114°]. Br has 2 Be at 2.18 Å (78° apart). The shortest Be–Be distance is 2.76 Å.", "The strongest bonds, judged by their lengths, form chains, and the shortest contact between those is Br–Br at 4.12 Å.", "Formation energy: −1.012 eV per atom, from hcp Be (space group P6_3/mmc) and solid Br₂ (space group Cmce).", "Magnetism: no moments survive from a start with parallel spins.", "Band gap (PBEsol): 5.15 eV, indirect, from a point near k = (0.54, 0, 0) to Γ. The least direct gap is 5.42 eV, at Γ. Here k is in the reciprocal axes of the conventional cell."]}, "run_times": {"this_calculation": ["VASP, PBEsol single point (6 atoms, 32 k-points, spin-polarised, light settings): 25 s on 16 vCPUs (Intel Xeon).", "The learned potential PET-OMat, finite-difference Hessian to precondition DFT's relaxation, 2 runs (6 atoms): 8 to 9 s each on 4 vCPUs (AMD EPYC).", "VASP, PBEsol relaxation, 2 runs (6 atoms): 40 s (128 k-points, 3 steps) and 54 s (32 k-points, 4 steps) on 16 vCPUs (Intel Xeon).", "VASP, PBEsol single point with band energies (6 atoms, 72 k-points, bands at 88 k-points): 36 s on 16 vCPUs (AMD EPYC).", "Together these used 42 vCPU-minutes."]}}